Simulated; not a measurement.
{"formula": "SrMg3Ir2", "space_group": "P6/mmm", "property": "orbital make-up of the electronic states", "method": {"name": "r²SCAN, with Löwdin's projections of the states", "program": "our DFT code", "known_error": "In our tests on 61 crystals, our DFT code and VASP agreed within 0.05 eV on a centre and 1 point on a share nine times in ten, but another choice of orbitals often changes a share by 10 to 60% of itself, and typically moves a centre by 0.1 eV, or by 0.3 for an early metal's d and 0.7 for a metal's p."}, "notes": ["Our DFT code projects the states on free atoms' orbitals, made orthogonal by Löwdin's method, and our own script averages over energy, so counts and shares are approximate.", "A shell's centre is the mean energy of the middle 80% of its filled states, over all its element's atoms, and its marks are the means around their 10% and 90% points. Its count includes its share of the bonds, so a formally empty shell has one too.", "Energies are from the Fermi level, and states are counted down to −12 eV. A shell may have gaps between its marks, so its centre is a mean and needn't be a level. Weight in a distant band can pull a mark far out, and the centre too.", "Densities of states are of both spins, and are converged to about 5%, except beside narrow peaks and in dips. Those at the Fermi level are averaged over about 0.1 eV, so beside a steep edge they take in its tail.", "The empty d shell of Sr is projected on for the shares, and not for the counts.", "The d shell of Sr is wide enough to take in part of the neighbours' states, so its weight at the Fermi level can be too high.", "These states are calculated without spin–orbit coupling, which would split Ir 5d."], "caution": "Some of these results are doubtful; see the notes after them.", "values": {"filled_shells": {"Ir 5d": {"electrons_per_atom": 8.7, "centre_eV": -2.16, "lower_mark_eV": -3.6, "upper_mark_eV": -1.0}}, "states_at_the_fermi_level_per_eV_per_atom": 0.47, "mean_states_per_eV_per_atom_in_ranges_from_the_fermi_level": {"−1.5 to 0 eV": 0.73, "−0.3 to 0 eV": 0.36, "0 to 0.3 eV": 0.48, "0 to 1.5 eV": 0.52}, "shares_at_the_fermi_level_percent": {"Ir 5d": 40, "Sr 4d": 13, "the rest": 47}, "states_at_the_fermi_level_per_eV_per_atom_of_its_element": {"Sr 4d": 0.36, "Ir 5d": 0.57}}, "structure": {"cell": {"a": 9.898, "c": 4.408}, "sites": [["Sr", "1a", 0, 0, 0], ["Sr", "2d", "1/3", "2/3", 0.5], ["Mg", "3f", 0.5, 0, 0], ["Mg", "6k", 0.2912, 0, 0.5], ["Ir", "6l", 0.1729, 0.3458, 0]], "relaxed_in": "r²SCAN", "starting_structure": "a calculated one from the Alexandria database"}, "ground_state": {"method": "r²SCAN", "program": "our DFT code", "energy_above_hull_meV_per_atom": 71, "magnetic_order": "none"}, "notes_on_the_results": {"notes": ["Within 1.5 eV of the Fermi level the density of states, per eV and atom and averaged over about 0.1 eV, is highest (1.50) at −1.20 eV. Within 1.5 eV of the Fermi level it is lowest (0.30) at −0.35 eV.", "The rest of the states lies in shells that aren't named, such as most elements' outer s, or in no orbital, as between the atoms. At the Fermi level it is so large that the named shells are a poor description. Most metals' empty p shells aren't projected on, so their neighbours' counts and shares take in part of that weight."]}, "run_times": {"this_property": ["Our DFT code, r²SCAN single point with density of states, 2 runs (18 atoms, 128 k-points, 960-point k-mesh for the density of states): 45 to 56 s each on 16 vCPUs (Intel Xeon).", "Of these, the runs added for the analysis of the shells (methods run: r²SCAN) used 12 vCPU-minutes.", "Of these, the runs added for the analysis of the Fermi level (methods run: r²SCAN) used 15 vCPU-minutes.", "A calculation may also rest on runs that weren't added for it."]}}